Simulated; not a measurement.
{"formula": "CsInSnCl6", "space_group": "P312", "property": "orbital make-up of the electronic states", "method": {"name": "r²SCAN+rVV10, with Löwdin's projections of the states", "program": "our DFT code", "known_error": "In our tests on 61 crystals, our DFT code and VASP agreed within 0.05 eV on a centre and 1 point on a share nine times in ten, but another choice of orbitals often changes a share by 10 to 60% of itself, and typically moves a centre by 0.1 eV, or by 0.3 for an early metal's d and 0.7 for a metal's p."}, "notes": ["Our DFT code projects the states on free atoms' orbitals, made orthogonal by Löwdin's method, and our own script averages over energy, so counts and shares are approximate.", "A shell's centre is the mean energy of the middle 80% of its filled states, over all its element's atoms, and its marks are the means around their 10% and 90% points. Its count includes its share of the bonds, so a formally empty shell has one too.", "Energies are from the valence-band top, and states are counted down to −17 eV. A shell may have gaps between its marks, so its centre is a mean and needn't be a level. Weight in a distant band can pull a mark far out, and the centre too.", "The shares of the highest filled and the lowest empty state are means over any states that are degenerate with them. Those within 0.3 eV can differ, since a flatter band nearby can outweigh that state.", "The rest of the states lies in shells that aren't named, such as most elements' outer s, or in no orbital, as between the atoms. Most metals' empty p shells aren't projected on, so their neighbours' counts and shares take in part of that weight.", "The empty d shell of Cs isn't projected on, so the other atoms' shares take in part of that weight.", "These states are calculated without spin–orbit coupling, which would split Cs 5p, In 5p and Sn 5p.", "The remaining notes are on the crystal's structure and ground state.", "The gap of a halide in r²SCAN+rVV10 is typically 25 to 35% too narrow, by our tests."], "values": {"filled_shells": {"Cs 5p": {"electrons_per_atom": 6.0, "centre_eV": -7.03, "lower_mark_eV": -7.1, "upper_mark_eV": -6.7}, "In 5s": {"electrons_per_atom": 0.8, "centre_eV": -7.03, "lower_mark_eV": -15.2, "upper_mark_eV": -5.3}, "In 5p": {"electrons_per_atom": 1.4, "centre_eV": null, "lower_mark_eV": null, "upper_mark_eV": -3.4}, "Sn 5s": {"electrons_per_atom": 2.0, "centre_eV": -4.19, "lower_mark_eV": -6.7, "upper_mark_eV": 0.0}, "Sn 5p": {"electrons_per_atom": 1.3, "centre_eV": null, "lower_mark_eV": null, "upper_mark_eV": -2.4}, "Cl 3p": {"electrons_per_atom": 5.5, "centre_eV": -2.38, "lower_mark_eV": -4.3, "upper_mark_eV": -1.5}}, "shares_within_0.3_eV_of_the_valence_band_top_percent": {"Cl 3p": 64, "Sn 5s": 33, "the rest": 2}, "shares_within_0.3_eV_of_the_conduction_band_bottom_percent": {"In 5s": 51, "Cl 3p": 35, "the rest": 13}, "shares_of_the_highest_filled_state_percent": {"Cl 3p": 65, "Sn 5s": 33, "the rest": 2}, "shares_of_the_lowest_empty_state_percent": {"In 5s": 44, "Cl 3p": 30, "Sn 5s": 1, "the rest": 25}}, "structure": {"cell": {"a": 7.057, "c": 7.396}, "sites": [["Cs", "1a", 0, 0, 0], ["In", "1d", "1/3", "2/3", 0.5], ["Sn", "1f", "2/3", "1/3", 0.5], ["Cl", "6l", 0.033, 0.3869, 0.299]], "relaxed_in": "r²SCAN+rVV10", "starting_structure": "a calculated one from the Alexandria database"}, "ground_state": {"method": "r²SCAN+rVV10", "program": "our DFT code", "energy_above_hull_meV_per_atom": 67, "magnetic_order": "none"}, "notes_on_the_results": {"notes": ["Part of In 5p lies far down, among the s bands, which pull its lower mark down to −14.8 eV, and can pull its centre too, which comes out at −8.19 eV, so neither is given as a value.", "Part of Sn 5p lies far down, among the s bands, which pull its lower mark down to −14.8 eV, and can pull its centre too, which comes out at −4.61 eV, so neither is given as a value.", "The highest energy at which Cs 5p holds most of the states is −6.96 eV, and the next band begins 0.55 eV above that."]}, "run_times": {"this_property": ["Our DFT code, r²SCAN+rVV10 single point with density of states (9 atoms, 4×4×4 k-mesh, 648-point k-mesh for the density of states): 33 s on 16 vCPUs (Intel Xeon)."]}}